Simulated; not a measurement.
{"formula": "Rb2MoBr5Cl", "space_group": "Fmm2", "property": "electric field gradients and quadrupole couplings", "method": {"name": "r²SCAN+U+rVV10 (U = 2.7 eV on Mo)", "program": "dft", "known_error": "In our tests on 74 crystals, none a known magnet or with a U, 83 quadrupole couplings lay typically 10% from the measured ones, but small ones can be far off, and in four salts with nearly degenerate d orbitals Fe's Mössbauer splittings were mostly 1.6 to 3 times too large."}, "notes": ["The gradients are for atoms at rest. Vzz is the tensor's principal value of largest size. A coupling is the size of eQVzz/h, for the isotope's tabulated quadrupole moment Q (Stone, IAEA, INDC(NDS)-0833, 2021). A site's number counts its element's sites in the structure's order.", "The gradients are those of the magnetic state, whose order, uneven filling of the orbitals or slight distortion can give a site a gradient or an asymmetry that the structure's symmetry forbids. Where it makes a site's atoms differ, the largest is given. An NQR line leaves out the hyperfine field of that order, which would split it.", "The remaining notes are on the crystal's structure and ground state.", "r²SCAN+U+rVV10 can choose the wrong magnetic order, or give one to a crystal that really has none.", "With a U, an order of the d orbitals can distort a crystal far more than it really does."], "caution": "The crystal's structure or ground state is in some doubt; see the notes after the results.", "values": {"sites": {"Rb": {"Vzz_1e21_V_per_m2": 1.31, "asymmetry": 0.13, "isotope": "87Rb", "quadrupole_coupling_size_MHz": 4.23, "highest_NQR_line_MHz": 2.12}, "Mo": {"Vzz_1e21_V_per_m2": -13.4, "asymmetry": 0.23, "isotope": "95Mo", "quadrupole_coupling_size_MHz": 7.13, "highest_NQR_line_MHz": 2.12}, "Br1": {"Vzz_1e21_V_per_m2": 24.1, "asymmetry": 0.48, "isotope": "79Br", "quadrupole_coupling_size_MHz": 180, "highest_NQR_line_MHz": 93.6}, "Br2": {"Vzz_1e21_V_per_m2": 26.3, "asymmetry": 0.01, "isotope": "79Br", "quadrupole_coupling_size_MHz": 197, "highest_NQR_line_MHz": 98.3}, "Br3": {"Vzz_1e21_V_per_m2": 24.7, "asymmetry": 0.45, "isotope": "79Br", "quadrupole_coupling_size_MHz": 184, "highest_NQR_line_MHz": 95.3}, "Cl": {"Vzz_1e21_V_per_m2": 10.6, "asymmetry": 0.64, "Vzz_axis": "along c (towards a neighbouring Mo)", "isotope": "35Cl", "quadrupole_coupling_size_MHz": 20.9, "highest_NQR_line_MHz": 11.2}}}, "structure": {"cell": {"a": 10.245, "b": 10.818, "c": 10.106}, "sites": [["Rb", "8b", 0.25, 0.25, 0], ["Mo", "4a", 0, 0, 0.2481], ["Br", "4a", 0, 0, 0.4989], ["Br", "8c", 0, 0.2396, 0.2492], ["Br", "8d", 0.2479, 0, 0.2517], ["Cl", "4a", 0, 0, 0.0131]], "relaxed_in": "r²SCAN+U+rVV10 (U = 2.7 eV on Mo)", "starting_structure": "a calculated one from the Alexandria database"}, "ground_state": {"method": "r²SCAN+U+rVV10", "program": "dft", "energy_above_hull_meV_per_atom": 3, "magnetic_order": "antiferromagnetic"}, "notes_on_the_results": {"notes": ["By Löwdin's projections, Cl's p orbital along the axis of Vzz holds 1.69 electrons, and the two across it 1.88 each on average. These counts move charge from anions to cations, so they compare only between sites with like neighbours, and to about 0.03 electron. In our tests an imbalance of under 0.2 electron followed the gradient poorly.", "The remaining notes are on the crystal's structure and ground state.", "The crystal's relaxation began in space group I4mm with 9 atoms in the primitive cell, and didn't keep that symmetry.", "The electrons with a U may settle in several states, and this is the lowest that a search found in this cell.", "The gap in r²SCAN+U+rVV10 may be too narrow, but a U on Mo or W can also open a gap in a crystal that is really a metal."]}, "run_times": {"this_property": ["r²SCAN+U+rVV10 single point with electric field gradients (18 atoms, 72 k-points, spin-polarised): 24 s on 16 vCPUs (AMD EPYC).", "r²SCAN+U+rVV10 single point (18 atoms, 72 k-points, spin-polarised): 65 s on 16 vCPUs (Intel Xeon).", "Together these used 24 vCPU-minutes."]}}